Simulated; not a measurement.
{"formula": "ZrCu4Ag", "space_group": "F-43m", "property": "dilute substitutional solute", "of": {"solute": "V"}, "method": {"name": "r²SCAN supercell, relaxed in a fixed cell and corrected for its strain", "program": "dft", "known_error": "In pure non-magnetic metals, plain r²SCAN missed 22 measured heats of solution by 0.13 eV on average and up to 0.5, 32 changes of volume by 0.6 Å³ and up to 3.8, with transition metals' the worst, and 18 bindings with a vacancy by 0.07 eV and up to 0.2, and all three heats at saturation were 0.3 to 0.7 eV too high; no compound was checked."}, "notes": ["One atom of V took the place of one of Ag or Cu or Zr in a supercell of 48 atoms that repeats every 9.8 Å, and the atoms were relaxed in the fixed cell. Each of three unlike sites was calculated."], "structure": {"cell": {"a": 6.935}, "sites": [["Zr", "4a", 0, 0, 0], ["Cu", "16e", 0.6244, 0.6244, 0.6244], ["Ag", "4c", 0.25, 0.25, 0.25]], "relaxed_in": "r²SCAN", "starting_structure": "a calculated one from the Materials Project"}, "values": {"replaces": "Ag", "heat_of_solution_from_its_element_eV": 0.18, "chemical_potential_of_the_replaced_atom_for_that_heat_from_its_element_eV": -0.14, "heat_of_solution_at_saturation_eV": 0.18, "change_of_volume_Å3_per_solute_atom": 0.3, "solute_moment_μB": 2.6}, "ground_state": {"method": "r²SCAN", "program": "dft", "energy_above_hull_meV_per_atom": 0, "magnetic_order": "none"}, "notes_on_the_results": {"notes": ["Its heat of solution on Ag is 0.18 eV, counted from bcc V (space group Im-3m). That is for the growth of the host that favours the solute most, with a chemical potential, counted from the element at 0 K, of −0.14 eV for Ag, in equilibrium with elemental Cu and solid Zr₁₄Cu₅₁ from the Materials Project. The heat would be 0.62 eV on Cu and 0.90 eV on Zr, in the growth that favours each. So those differences needn't be site preferences. The V prefers the site of Ag to that of Cu by 0.62 eV where the host is grown poorest in Ag, the site of Ag to that of Cu by 0.31 eV where it is poorest in Cu, and the site of Ag to that of Cu by 0.48 eV where it is poorest in Zr. None of the compounds of V that were calculated would form first in that growth, so the heat at saturation is the same. The higher the heat at saturation, the less dissolves.", "With the V on Ag, relaxing moves the nearest atoms: 12 Cu by 0.01 Å inwards; 4 Zr by 0.02 Å inwards. The V stays on the site, and as nearest neighbours has 12 Cu at 2.86 Å and 4 Zr at 2.98 Å. By the cell's stress and the host's bulk modulus, each atom of V would swell the crystal by 0.3 Å³, or 2% of a mean atom's volume. The V has a moment of 2.57 μB. A real solute's may fluctuate or be screened, which this calculation can't show, and its size and heat depend on it. The cell has a net moment of 3.89 μB, along the solute's.", "On Cu the V would change the volume by +4.8 Å³, has a moment of 1.88 μB, and has 6 Cu at 2.46 to 2.50 Å, 3 Ag at 2.88 Å and 3 Zr at 2.92 Å. On Zr it would change the volume by −3.9 Å³, has a moment of 2.43 μB, and has 12 Cu at 2.85 Å and 4 Ag at 2.97 Å.", "No site between the atoms was calculated. Each cell was relaxed again after the V had been pushed 0.3 Å off its place, so that no symmetry could hold it. That gained no more than 0.02 eV. A lower form may still have been missed. Zero-point motion and the entropy of vibrations are left out."]}, "run_times": {"this_property": ["Choice of a supercell: 3 s on 16 vCPUs (AMD EPYC).", "r²SCAN single point (6 atoms, 12×12×12 k-mesh): 15 s on 4 vCPUs (Intel Xeon 6975P-C).", "r²SCAN single point, 2 runs (6 atoms, 12×12×12 k-mesh): 16 s each on 4 vCPUs (AMD EPYC).", "r²SCAN single point, 6 runs (48 atoms, spin-polarised): from 29 s (3×3×3 k-mesh) to 4.1 min (6×6×6 k-mesh) on 16 vCPUs (AMD EPYC), summing to 10 min.", "r²SCAN relaxation in a fixed cell, 12 runs (48 atoms, 3×3×3 k-mesh): from 18 s (3 steps) to 6.0 min (spin-polarised, 5 steps) on 16 vCPUs (AMD EPYC), summing to 17 min.", "Together these used 7.2 vCPU-hours.", "Its runs, timed or not, include those on the perfect crystal, but not any shared ones behind its elements' energies and its competing phases."]}}